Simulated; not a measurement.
{"series": "the reactions of one O vacancy (at O206, a vacancy of O) in a stack of HfSiO₄ on Si(001), by the reagent", "what_changes": "the reagent", "about": "These values are gathered from the members' own records, and the series may have further members that aren't given here. A pair of members is compared in the methods that have both. The methods disagree on it if two put it in opposite orders, each by more than any stated margin, and it's otherwise too close to tell if one is within that margin. Signs are counted likewise. A percentage is null where the mean size is within the margin. Agreement between methods doesn't show that they're right.", "quantities": [{"quantity": "the barrier from the start, in eV", "methods_and_checks": [{"for": ["H that leaves"], "about": "Plane-wave PAW DFT, with waves that fade out about a cutoff of 510 eV and end at 561, the one k-point (¼, ¼, ¼) and 0.01 eV of Gaussian smearing. A learned potential proposed each route, and r²SCAN and HSE06 each relaxed its ends and its elastic band, unless a member's note says otherwise. The other hybrids are single points on HSE06's path, and the other functionals on r²SCAN's. Each member has its own lowest route, so the partner atoms can differ, as well as what the series changes. A route has a start and an end. Each is this route's own local minimum, with the reactants or the products side by side, and their lowest form can lie well under it. Against 10 measured activation energies of H₂'s reaction with dangling bonds and of the H's loss, with zero-point terms, HSE06 was 0.35 eV off on average (16% of their size). That missed our marks, but beat predicting no change between like cases. The others' mean misses were: HISS 0.36 eV (17%), r²SCAN 0.39 eV (18%). At the Si and Ge of a channel, its barriers counted from H₂ in the gas were on average 0.33 eV too low (21%), and its energies to free an H atom 0.48 eV too high (18%). Some of the measured barriers count from H₂ dissolved in the oxide, which could move that first error by 0.1 eV (6%) either way. Those are all in Si, SiGe, SiC or SiO₂, and no other material's, passivant's or step's energy was checked."}, {"for": ["H₂"], "about": "Plane-wave PAW DFT, with waves that fade out about a cutoff of 510 eV and end at 561, the one k-point (¼, ¼, ¼) and 0.01 eV of Gaussian smearing. A learned potential proposed each route, and r²SCAN and HSE06 each relaxed its ends and its elastic band, unless a member's note says otherwise. The other hybrids are single points on HSE06's path, and the other functionals on r²SCAN's. Each member has its own lowest route, so the partner atoms can differ, as well as what the series changes. A route has a start and an end. Each is this route's own local minimum, with the reactants or the products side by side, and their lowest form can lie well under it. A site alone was relaxed once from the clean stack's structure, with no search for lower forms. Against 10 measured activation energies of H₂'s reaction with dangling bonds and of the H's loss, with zero-point terms, HSE06 was 0.35 eV off on average (16% of their size). That missed our marks, but beat predicting no change between like cases. The others' mean misses were: HISS 0.36 eV (17%), r²SCAN 0.39 eV (18%). At the Si and Ge of a channel, its barriers counted from H₂ in the gas were on average 0.33 eV too low (21%), and its energies to free an H atom 0.48 eV too high (18%). Some of the measured barriers count from H₂ dissolved in the oxide, which could move that first error by 0.1 eV (6%) either way. Those are all in Si, SiGe, SiC or SiO₂, and no other material's, passivant's or step's energy was checked."}], "members": [{"member": "H that leaves", "note": "The step is H in the O vacancy → the vacancy + H on a nearby anion, in a cell of charge +1. In r²SCAN another route's end, with the products placed otherwise, lies 1.00 eV under this one's, so the barrier from there is that much higher.", "HSE06": 2.63, "HISS": 2.96, "r²SCAN": 2.56}, {"member": "H₂", "note": "The step is the O vacancy + H₂ → 2 H on its cations. The two paths differ in whether Hf155–Si201 changes, so some of the functionals' spread may come from that.", "HSE06": 0.68, "HISS": 0.7, "r²SCAN": 0.64, "r²SCAN+rVV10": 0.65, "RPBE": 0.79}], "agreement": {"margin": 0.05, "all methods": {"on_each_member's_sign": {"agree": 2, "disagree": 0}, "on_each_pair's_order": {"agree": 1, "disagree": 0}}, "HISS against HSE06": {"on_each_member's_sign": {"agree": 2, "disagree": 0}, "on_each_pair's_order": {"agree": 1, "disagree": 0}, "mean_difference": 0.175, "mean_absolute_difference_as_percent_of_the_mean_size": 10.6, "mean_absolute_difference_in_changes_between_members_as_percent_of_their_mean_size": 15.9}, "r²SCAN against HSE06": {"on_each_member's_sign": {"agree": 2, "disagree": 0}, "on_each_pair's_order": {"agree": 1, "disagree": 0}, "mean_difference": -0.055, "mean_absolute_difference_as_percent_of_the_mean_size": 3.3, "mean_absolute_difference_in_changes_between_members_as_percent_of_their_mean_size": 1.5}}}, {"quantity": "the reverse barrier, in eV", "methods_and_checks": [{"for": ["H that leaves"], "about": "Plane-wave PAW DFT, with waves that fade out about a cutoff of 510 eV and end at 561, the one k-point (¼, ¼, ¼) and 0.01 eV of Gaussian smearing. A learned potential proposed each route, and r²SCAN and HSE06 each relaxed its ends and its elastic band, unless a member's note says otherwise. The other hybrids are single points on HSE06's path, and the other functionals on r²SCAN's. Each member has its own lowest route, so the partner atoms can differ, as well as what the series changes. A route has a start and an end. Each is this route's own local minimum, with the reactants or the products side by side, and their lowest form can lie well under it. Against 10 measured activation energies of H₂'s reaction with dangling bonds and of the H's loss, with zero-point terms, HSE06 was 0.35 eV off on average (16% of their size). That missed our marks, but beat predicting no change between like cases. The others' mean misses were: HISS 0.36 eV (17%), r²SCAN 0.39 eV (18%). At the Si and Ge of a channel, its barriers counted from H₂ in the gas were on average 0.33 eV too low (21%), and its energies to free an H atom 0.48 eV too high (18%). Some of the measured barriers count from H₂ dissolved in the oxide, which could move that first error by 0.1 eV (6%) either way. Those are all in Si, SiGe, SiC or SiO₂, and no other material's, passivant's or step's energy was checked."}, {"for": ["H₂"], "about": "Plane-wave PAW DFT, with waves that fade out about a cutoff of 510 eV and end at 561, the one k-point (¼, ¼, ¼) and 0.01 eV of Gaussian smearing. A learned potential proposed each route, and r²SCAN and HSE06 each relaxed its ends and its elastic band, unless a member's note says otherwise. The other hybrids are single points on HSE06's path, and the other functionals on r²SCAN's. Each member has its own lowest route, so the partner atoms can differ, as well as what the series changes. A route has a start and an end. Each is this route's own local minimum, with the reactants or the products side by side, and their lowest form can lie well under it. A site alone was relaxed once from the clean stack's structure, with no search for lower forms. Against 10 measured activation energies of H₂'s reaction with dangling bonds and of the H's loss, with zero-point terms, HSE06 was 0.35 eV off on average (16% of their size). That missed our marks, but beat predicting no change between like cases. The others' mean misses were: HISS 0.36 eV (17%), r²SCAN 0.39 eV (18%). At the Si and Ge of a channel, its barriers counted from H₂ in the gas were on average 0.33 eV too low (21%), and its energies to free an H atom 0.48 eV too high (18%). Some of the measured barriers count from H₂ dissolved in the oxide, which could move that first error by 0.1 eV (6%) either way. Those are all in Si, SiGe, SiC or SiO₂, and no other material's, passivant's or step's energy was checked."}], "members": [{"member": "H that leaves", "note": "The step is H in the O vacancy → the vacancy + H on a nearby anion, in a cell of charge +1. In r²SCAN another route's end, with the products placed otherwise, lies 1.00 eV under this one's, so the barrier from there is that much higher.", "HSE06": 0.47, "HISS": 0.61, "r²SCAN": 0.35}, {"member": "H₂", "note": "The step is the O vacancy + H₂ → 2 H on its cations. The two paths differ in whether Hf155–Si201 changes, so some of the functionals' spread may come from that.", "HSE06": 1.15, "HISS": 1.39, "r²SCAN": 1.14, "r²SCAN+rVV10": 1.12, "RPBE": 0.9}], "agreement": {"margin": 0.05, "all methods": {"on_each_member's_sign": {"agree": 2, "disagree": 0}, "on_each_pair's_order": {"agree": 1, "disagree": 0}}, "HISS against HSE06": {"on_each_member's_sign": {"agree": 2, "disagree": 0}, "on_each_pair's_order": {"agree": 1, "disagree": 0}, "mean_difference": 0.19, "mean_absolute_difference_as_percent_of_the_mean_size": 23.5, "mean_absolute_difference_in_changes_between_members_as_percent_of_their_mean_size": 14.7}, "r²SCAN against HSE06": {"on_each_member's_sign": {"agree": 2, "disagree": 0}, "on_each_pair's_order": {"agree": 1, "disagree": 0}, "mean_difference": -0.065, "mean_absolute_difference_as_percent_of_the_mean_size": 8.0, "mean_absolute_difference_in_changes_between_members_as_percent_of_their_mean_size": 16.2}}}, {"quantity": "the reaction energy, in eV", "methods_and_checks": [{"for": ["H that leaves"], "about": "Plane-wave PAW DFT, with waves that fade out about a cutoff of 510 eV and end at 561, the one k-point (¼, ¼, ¼) and 0.01 eV of Gaussian smearing. A learned potential proposed each route, and r²SCAN and HSE06 each relaxed its ends and its elastic band, unless a member's note says otherwise. The other hybrids are single points on HSE06's path, and the other functionals on r²SCAN's. Each member has its own lowest route, so the partner atoms can differ, as well as what the series changes. A route has a start and an end. Each is this route's own local minimum, with the reactants or the products side by side, and their lowest form can lie well under it. Against 10 measured activation energies of H₂'s reaction with dangling bonds and of the H's loss, with zero-point terms, HSE06 was 0.35 eV off on average (16% of their size). That missed our marks, but beat predicting no change between like cases. The others' mean misses were: HISS 0.36 eV (17%), r²SCAN 0.39 eV (18%). At the Si and Ge of a channel, its barriers counted from H₂ in the gas were on average 0.33 eV too low (21%), and its energies to free an H atom 0.48 eV too high (18%). Some of the measured barriers count from H₂ dissolved in the oxide, which could move that first error by 0.1 eV (6%) either way. Those are all in Si, SiGe, SiC or SiO₂, and no other material's, passivant's or step's energy was checked."}, {"for": ["H₂"], "about": "Plane-wave PAW DFT, with waves that fade out about a cutoff of 510 eV and end at 561, the one k-point (¼, ¼, ¼) and 0.01 eV of Gaussian smearing. A learned potential proposed each route, and r²SCAN and HSE06 each relaxed its ends and its elastic band, unless a member's note says otherwise. The other hybrids are single points on HSE06's path, and the other functionals on r²SCAN's. Each member has its own lowest route, so the partner atoms can differ, as well as what the series changes. A route has a start and an end. Each is this route's own local minimum, with the reactants or the products side by side, and their lowest form can lie well under it. A site alone was relaxed once from the clean stack's structure, with no search for lower forms. Against 10 measured activation energies of H₂'s reaction with dangling bonds and of the H's loss, with zero-point terms, HSE06 was 0.35 eV off on average (16% of their size). That missed our marks, but beat predicting no change between like cases. The others' mean misses were: HISS 0.36 eV (17%), r²SCAN 0.39 eV (18%). At the Si and Ge of a channel, its barriers counted from H₂ in the gas were on average 0.33 eV too low (21%), and its energies to free an H atom 0.48 eV too high (18%). Some of the measured barriers count from H₂ dissolved in the oxide, which could move that first error by 0.1 eV (6%) either way. Those are all in Si, SiGe, SiC or SiO₂, and no other material's, passivant's or step's energy was checked."}], "members": [{"member": "H that leaves", "note": "The step is H in the O vacancy → the vacancy + H on a nearby anion, in a cell of charge +1. In r²SCAN another route's end, with the products placed otherwise, lies 1.00 eV under this one's, so the barrier from there is that much higher.", "HSE06": 2.15, "HISS": 2.35, "r²SCAN": 2.2}, {"member": "H₂", "note": "The step is the O vacancy + H₂ → 2 H on its cations. The two paths differ in whether Hf155–Si201 changes, so some of the functionals' spread may come from that.", "HSE06": -0.47, "HISS": -0.69, "r²SCAN": -0.49, "r²SCAN+rVV10": -0.48, "RPBE": -0.12}], "agreement": {"margin": 0.05, "all methods": {"on_each_member's_sign": {"agree": 2, "disagree": 0}, "on_each_pair's_order": {"agree": 1, "disagree": 0}}, "HISS against HSE06": {"on_each_member's_sign": {"agree": 2, "disagree": 0}, "on_each_pair's_order": {"agree": 1, "disagree": 0}, "mean_difference": -0.01, "mean_absolute_difference_as_percent_of_the_mean_size": 16.0, "mean_absolute_difference_in_changes_between_members_as_percent_of_their_mean_size": 16.0}, "r²SCAN against HSE06": {"on_each_member's_sign": {"agree": 2, "disagree": 0}, "on_each_pair's_order": {"agree": 1, "disagree": 0}, "mean_difference": 0.015, "mean_absolute_difference_as_percent_of_the_mean_size": 2.7, "mean_absolute_difference_in_changes_between_members_as_percent_of_their_mean_size": 2.7}}}]}